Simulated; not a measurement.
{"formula": "CuSeO4·H2O", "space_group": "P-1", "property": "relaxed structure and formation energy", "method": {"name": "r²SCAN", "program": "dft", "known_error": "On oxides and halides in our tests, it missed measured formation enthalpies by 0.07 eV per atom and volumes by 1% on average. Its competing phases and elements may have used any of our builds. Put on one zero, their energies agreed within 0.13 meV per atom in nine of ten, but about one magnetic run in fifty ended in another state."}, "notes": ["The hull is built from a list of measured and predicted phases of these elements, in the same method. Most of those were relaxed by a learned potential and then loosely by DFT, which in a few left the potential's cell as it was.", "In our tests the cohesive energies of 22 transition metals missed by 0.4 eV per atom on average, and a compound carries its elements' errors in proportion.", "The formation energy leaves out zero-point energy, which matters with so much hydrogen.", "A label such as Cu1 counts that element's sites, in the structure's order.", "The formation energy is relative to fcc Cu, H₂ molecules, trigonal Se and O₂ molecules.", "Our list of phases has no other structure of this formula, so none was compared.", "Its gap is called direct or indirect in the zone of the magnetic cell, which is twice as large as the crystal's primitive cell and folds its bands.", "r²SCAN can choose the wrong magnetic order, or give one to a crystal that really has none."], "caution": "Some of these results are doubtful; see the notes after them.", "structure": {"cell": {"a": 5.1, "b": 5.562, "c": 7.463, "alpha": 103.17, "beta": 106.22, "gamma": 98.03}, "sites": [["Cu", "1a", 0, 0, 0], ["Cu", "1h", 0.5, 0.5, 0.5], ["H", "2i", -0.0277, 0.3287, 0.3346], ["H", "2i", 0.0906, 0.522, 0.2331], ["Se", "2i", 0.4312, 0.1269, 0.7695], ["O", "2i", 0.1302, 0.3836, 0.2899], ["O", "2i", 0.2197, 0.8082, 0.1532], ["O", "2i", 0.3043, 0.8395, 0.6255], ["O", "2i", 0.3251, 0.1794, 0.9623], ["O", "2i", 0.3316, 0.3372, 0.6557]], "relaxed_in": "r²SCAN", "before_relaxation": {"source": "a measured one from the Crystallography Open Database", "space_group": "P-1", "cell": {"a": 5.125, "b": 5.521, "c": 7.464, "alpha": 104.03, "beta": 106.52, "gamma": 97.17}, "sites": [["Cu", "1a", 0, 0, 0], ["Cu", "1h", 0.5, 0.5, 0.5], ["H", "2i", 0, 0.33, 0.311], ["H", "2i", 0.1, 0.51, 0.24], ["Se", "2i", 0.4291, 0.1274, 0.7685], ["O", "2i", 0.1272, 0.3848, 0.286], ["O", "2i", 0.2269, 0.8098, 0.1523], ["O", "2i", 0.3045, 0.8372, 0.6244], ["O", "2i", 0.318, 0.1811, 0.957], ["O", "2i", 0.3303, 0.3341, 0.6528]]}}, "values": {"formation_energy_eV_per_atom": -0.831, "energy_above_hull_meV_per_atom": 0, "cohesive_energy_eV_per_atom": 3.64, "band_gap_eV": 1.49, "gap_is_direct": false, "least_direct_gap_eV": 1.51, "density_g_per_cm3": 3.86, "volume_Å3_per_atom": 10.73, "magnetic_order": "antiferromagnetic", "kind_of_order_is_decided_in_this_method": true, "net_moment_μB_per_formula_unit": 0.0, "dimensions_of_bonding": 3, "is_polar": false, "nearest_neighbours_Å": {"H–O": 0.98, "Se–O": 1.63, "Cu–O": 1.93}, "neighbours": {"Cu1": "6 O (2 at 1.94, 2 at 1.97 and 2 at 2.52 Å)", "Cu2": "6 O (2 at 1.93, 2 at 1.99 and 2 at 2.38 Å) [CuO₆ octahedron, uneven bonds, angles 83 to 97°]", "H1": "1 O at 0.99 Å, facing 1 O at 1.72 Å (O–H···O 166°)", "H2": "1 O at 0.98 Å, facing 1 O at 1.92 Å (O–H···O 150°)", "Se": "4 O (1 at 1.63, 2 at 1.65 and 1 at 1.67 Å) [SeO₄ tetrahedron, angles 106 to 113°]", "O1": "2 H at 0.98 and 0.99 Å (108° apart) and 2 Cu at 1.99 and 2.52 Å (Cu–O–Cu 125°)", "O2, O4 and O5": "1 Se at 1.65 to 1.67 Å and 1 Cu at 1.93 to 1.97 Å (Se–O–Cu 123 to 130°)", "O3": "1 Se at 1.63 Å and 1 Cu at 2.38 Å (Se–O–Cu 135°)"}, "lowest_mixture_of_other_formulas": [{"formula": "CuSeO4", "space_group": "Pnma", "share_of_atoms": 0.533, "formation_energy_eV_per_atom": -0.693, "structure_is_from": "the Materials Project"}, {"formula": "CuSeO4·5H2O", "space_group": "P-1", "share_of_atoms": 0.467, "formation_energy_eV_per_atom": -0.954, "structure_is_from": "the Materials Project"}], "energy_above_that_mixture_meV_per_atom": -16}, "measured": ["Measured at an unlisted temperature: a = 5.125 Å, b = 5.521 Å, c = 7.464 Å, α = 104.03°, β = 106.52° and γ = 97.17° (Kristallografiya 40, 635, 1995; COD 1535881). The relaxed volume is 0.6% larger. In the measured cell, the relaxed fractional coordinates put every atom but H within 0.05 Å of its measured place, and every H within 0.26 Å. A measured place of H is often rough, above all where it was found with X-rays, which hardly see H and put it too near the atom that it is bonded to.", "Measured: volume 10.67 Å³/atom (diffraction)."], "notes_on_the_results": {"notes": ["DFT reaches this structure both by itself and after a learned potential has taken the relaxation's first steps. No distortion of lower symmetry was looked for, except any that an order of spins or orbitals brings, so the crystal may be unstable against one.", "Through its 6 O, each Cu shares corners with 2 Cu (Cu–O–Cu 125°) and 4 Se. Through its 4 O, Se shares corners with 4 Cu.", "The relaxed crystal is itself among the listed phases, one from the Materials Project, and the Materials Project or the COD lists a sample in its space group.", "Without a U, the gap in r²SCAN of a compound with moments on an open d shell can be several times too narrow."]}, "run_times": {"relaxation_and_ground_state": ["r²SCAN single point, 20 runs (spin-polarised): from 6 s (18 atoms, 56 k-points, light settings) to 27 s (36 atoms, 120 k-points) on 16 vCPUs (AMD EPYC), summing to 4.3 min.", "r²SCAN single point (18 atoms, 56 k-points, light settings): 13 s on 4 vCPUs (AMD EPYC).", "r²SCAN relaxation, 2 runs (18 atoms, spin-polarised): 19 s (56 k-points, 6 steps) and 19 s (45 k-points, 8 steps) on 16 vCPUs (AMD EPYC).", "r²SCAN single point with band energies, 2 runs (36 atoms, 120 k-points, spin-polarised): 41 s (bands at 37 k-points) and 61 s (bands at 114 k-points) on 16 vCPUs (AMD EPYC).", "Together these used 1.8 vCPU-hours."]}}